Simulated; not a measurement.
{"formula": "Ta2N", "space_group": "P-31m", "property": "dilute substitutional solute", "of": {"solute": "Ru"}, "method": {"name": "r²SCAN supercell, relaxed in a fixed cell and corrected for its strain", "program": "dft", "known_error": "In pure non-magnetic metals, plain r²SCAN missed 22 measured heats of solution by 0.13 eV on average and up to 0.5, 32 changes of volume by 0.6 Å³ and up to 3.8, with transition metals' the worst, and 18 bindings with a vacancy by 0.07 eV and up to 0.2, and all three heats at saturation were 0.3 to 0.7 eV too high; no compound was checked."}, "notes": ["One atom of Ru took the place of one of Ta or N in a supercell of 72 atoms that repeats every 9.9 Å, and the atoms were relaxed in the fixed cell. Each of three unlike sites was calculated.", "No site between the atoms was calculated. Each relaxation kept its starting symmetry, so a lower form with less would have been missed. Zero-point motion and the entropy of vibrations are left out.", "An element's sites are numbered in the order in which the structure lists them.", "The values leave out spin–orbit coupling."], "values": {"replaces": "Ta", "heat_of_solution_from_its_element_eV": 1.86, "chemical_potential_of_the_replaced_atom_for_that_heat_from_its_element_eV": -0.39, "heat_of_solution_at_saturation_eV": 2.33, "change_of_volume_Å3_per_solute_atom": -2.2}, "structure": {"cell": {"a": 5.292, "c": 4.928}, "sites": [["Ta", "6k", 0.3333, 0, 0.2466], ["N", "1a", 0, 0, 0], ["N", "2d", "1/3", "2/3", 0.5]], "relaxed_in": "r²SCAN", "starting_structure": "a calculated one from the Materials Project"}, "ground_state": {"method": "r²SCAN", "program": "dft", "energy_above_hull_meV_per_atom": 0, "magnetic_order": "none"}, "notes_on_the_results": {"notes": ["Its heat of solution on Ta is 1.86 eV, counted from hcp Ru (space group P6_3/mmc). That is for the growth of the host that favours the solute most, with a chemical potential, counted from the element at 0 K, of −0.39 eV for Ta, in equilibrium with solid TaN from the Materials Project. It would be 4.78 eV on N2 and 5.55 eV on N1, in the growth that favours each. At saturation the heat on Ta is 2.33 eV, with chemical potentials, counted from the elements at 0 K, of −0.47 eV for Ru and −0.39 eV for Ta, in equilibrium with solid TaN from the Materials Project and solid TaRu from our own calculations. The higher that is, the less dissolves.", "Relaxing moves the nearest atoms: 3 N by 0.01 Å outwards on average. By the cell's stress and the host's bulk modulus, each atom of Ru would shrink the crystal by 2.2 Å³, or 17% of a mean atom's volume. The Ru has next to no moment."]}, "run_times": {"this_property": ["Choice of a supercell: 2 s on 16 vCPUs (Intel Xeon).", "r²SCAN single point, 3 runs (9 atoms, 1,200 k-points): 18 to 19 s each on 4 vCPUs (AMD EPYC), summing to 55 s.", "r²SCAN single point, 6 runs (72 atoms): from 49 s (3×3×3 k-mesh, spin-polarised) to 3.2 min (150 k-points) on 16 vCPUs, summing to 12 min.", "r²SCAN relaxation in a fixed cell, 6 runs (72 atoms, 3×3×3 k-mesh): from 23 s (4 steps) to 88 s (6 steps) on 16 vCPUs (AMD EPYC), summing to 6.6 min.", "Together these used 4.9 vCPU-hours.", "Its runs, timed or not, include those on the perfect crystal, but not any shared ones behind its elements' energies and its competing phases."]}}